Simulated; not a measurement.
{"formula": "GdInPo2", "space_group": "R-3m", "property": "altermagnetism and spin splitting", "method": {"name": "r²SCAN+rVV10", "program": "dft", "known_error": "Its classing of a given order agreed with a second analysis for all 137 antiferromagnets in our tests, so it is as sure as the calculated order and structure."}, "notes": ["These values belong to the calculated collinear order, which may well not be the real one, and another order would have others.", "The values leave out spin–orbit coupling.", "The remaining notes are on the crystal's structure and ground state.", "Nearly all the compounds of Po from which the hull is built are copies of like elements' compounds, so a missing competing phase is likelier than usual.", "Without spin–orbit coupling, the gap in r²SCAN+rVV10 of a compound of Pb, Bi or Po can be far wider than the real one, as it is in PbTe and Bi₂Te₃.", "With spin–orbit coupling a gap in r²SCAN+rVV10 is usually too narrow, so it needn't be nearer the real one than the gap without.", "r²SCAN+rVV10 can choose the wrong magnetic order, or give one to a crystal that really has none."], "structure": {"cell": {"a": 4.502, "c": 24.476}, "sites": [["Gd", "3a", 0, 0, 0], ["In", "3b", 0, 0, 0.5], ["Po", "6c", 0, 0, 0.2574]], "relaxed_in": "r²SCAN+rVV10", "starting_structure": "a guess, made by putting other elements into another crystal's structure, with its cell estimated from like compounds, by learned potentials and a fit to DFT's volumes"}, "values": {"is_altermagnet": false, "largest_spin_moment_within_a_sphere_μB": 7.07}, "ground_state": {"method": "r²SCAN+rVV10", "program": "dft", "energy_above_hull_meV_per_atom": 21, "magnetic_order": "antiferromagnetic"}, "notes_on_the_results": {"notes": ["In the calculated order, spins are opposed in 2/3 of the Gd–Gd pairs at 4.50 Å. The real crystal's pattern can be another.", "It isn't an altermagnet, since a translation takes one spin's atoms to the other's, which makes the two spins' bands the same at every k-point. None of the orders that were searched is one."]}}